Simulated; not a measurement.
{"formula": "CsIO4", "space_group": "Pnma", "property": "relaxed structure and formation energy", "method": {"name": "r²SCAN", "program": "our DFT code", "known_error": "On oxides and halides in our tests, it missed measured formation enthalpies by 0.07 eV per atom and volumes by 1% on average. Its competing phases and elements may have used one too. Put on one zero, their energies agreed within 0.13 meV per atom in nine of ten, but about one magnetic run in fifty ended in another state."}, "notes": ["The values with spin–orbit coupling rest on a further run, with no atom moved. All the others leave it out. In our tests on six compounds, our DFT code and VASP differed by 0.01 eV per atom on average in the coupling's effect on the formation energy.", "The hull is built from a list of measured and predicted phases of these elements, in the same method. Most of those were relaxed by a learned potential and then loosely by DFT, which in a few left the potential's cell as it was.", "A label such as O1 counts that element's sites, in the structure's order.", "The formation energy is relative to bcc Cs, solid I₂ and O₂ molecules.", "The gap in r²SCAN is typically 20 to 30% too narrow, by our tests."], "structure": {"cell": {"a": 5.821, "b": 6.063, "c": 14.426}, "sites": [["Cs", "4c", 0.0214, 0.25, 0.1298], ["I", "4c", 0.4592, 0.25, 0.8835], ["O", "4c", 0.1359, 0.25, 0.5162], ["O", "4c", 0.1646, 0.25, 0.9164], ["O", "8d", 0.0171, 0.0107, 0.6834]], "relaxed_in": "r²SCAN", "before_relaxation": {"source": "a measured one from the Crystallography Open Database", "space_group": "Pnma", "cell": {"a": 5.863, "b": 6.035, "c": 14.377}, "sites": [["Cs", "4c", 0.0192, 0.25, 0.1279], ["I", "4c", 0.466, 0.25, 0.8815], ["O", "4c", 0.1544, 0.25, 0.5243], ["O", "4c", 0.1845, 0.25, 0.917], ["O", "8d", 0.0109, 0.0095, 0.6849]]}}, "values": {"formation_energy_eV_per_atom": -0.747, "energy_above_hull_meV_per_atom": 108, "cohesive_energy_eV_per_atom": 2.96, "band_gap_eV": 3.36, "gap_is_direct": true, "least_direct_gap_eV": 3.36, "density_g_per_cm3": 4.22, "volume_Å3_per_atom": 21.22, "magnetic_order": "none", "formation_energy_with_spin_orbit_eV_per_atom": -0.734, "band_gap_with_spin_orbit_eV": 3.36, "least_direct_gap_with_spin_orbit_eV": 3.36, "dimensions_of_bonding": 3, "is_polar": false, "nearest_neighbours_Å": {"I–O": 1.77, "Cs–O": 3.08}, "neighbours": {"Cs": "10 O at 3.08 to 3.60 Å [2 more O at 3.98 Å]", "I": "4 O (2 at 1.77 and 2 at 1.78 Å) [IO₄ tetrahedron]", "O1": "1 I at 1.78 Å and 1 Cs at 3.08 Å", "O2": "1 I at 1.78 Å and 3 Cs (1 at 3.19 and 2 at 3.29 Å)", "O3": "1 I at 1.77 Å and 3 Cs (1 at 3.13, 1 at 3.21 and 1 at 3.60 Å)"}, "lowest_mixture_of_other_formulas": [{"formula": "CsIO3", "space_group": "Pmn2_1", "share_of_atoms": 0.833, "formation_energy_eV_per_atom": -1.02, "structure_is_from": "the Materials Project"}, {"formula": "O2", "space_group": "C2/m", "share_of_atoms": 0.167, "formation_energy_eV_per_atom": -0.028, "structure_is_from": "the Materials Project"}], "energy_above_that_mixture_meV_per_atom": 108}, "measured": ["Measured at an unlisted temperature: a = 5.863 Å, b = 6.035 Å and c = 14.377 Å (Hoppe et al., Zeitschrift für anorganische und allgemeine Chemie 625, 1135, 1999; COD 1521182). The relaxed volume is 0.1% larger. In the measured cell, the relaxed fractional coordinates put every atom within 0.16 Å of its measured place.", "Measured: density 4.26 g/cm³.", "Measured: volume 21.20 Å³/atom (diffraction)."], "notes_on_the_results": {"notes": ["DFT reaches this structure both by itself and after a learned potential has taken the relaxation's first steps. No distortion of lower symmetry was looked for, except any that an order of spins or orbitals brings, so the crystal may be unstable against one.", "Another structure of this formula, one built by analogy in space group I4_1/a, lies 4 meV per atom below the crystal, which counts as a tie, and its volume is about 3% larger.", "The relaxed crystal is itself among the listed phases, one from the Materials Project, and the Materials Project or the COD lists a sample in its space group.", "No moments survive from a start with parallel spins.", "The band gap is direct, at Γ. The valence bands are as high at a point near k = (0.26, 0, 0), to within 0.01 eV. Here k is in the reciprocal axes of the conventional cell."]}, "run_times": {"relaxation_and_ground_state": ["The learned potential PET-MAD, first guess at the structure, which DFT may not use (24 atoms): 14 s on 4 vCPUs (Intel Xeon).", "Our DFT code, r²SCAN single point, 3 runs (24 atoms, 18 k-points): from 22 s to 38 s (spin-polarised) on 4 vCPUs (AMD EPYC), summing to 98 s.", "Our DFT code, r²SCAN single point (24 atoms, 80 k-points): 13 s on 16 vCPUs (AMD EPYC).", "Our DFT code, r²SCAN relaxation, 2 runs (24 atoms, 18 k-points): 12 s (5 steps) and 13 s (6 steps) on 16 vCPUs (AMD EPYC).", "Our DFT code, r²SCAN single point with band energies (24 atoms, 18 k-points, bands at 48 k-points): 18 s on 16 vCPUs (AMD EPYC).", "Our DFT code, r²SCAN single point with band energies (24 atoms, 18 k-points, bands at 11 k-points): 30 s on 4 vCPUs (AMD EPYC).", "Our DFT code, r²SCAN+SOC single point with band energies, 2 runs (24 atoms, 18 k-points, bands at 13 k-points): 27 to 34 s each on 16 vCPUs (AMD EPYC).", "Together these used 41 vCPU-minutes."]}}